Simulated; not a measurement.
{"formula": "Co2MnGe", "space_group": "Fm-3m", "property": "relaxed structure and ground state", "method": {"name": "LDA", "program": "dft", "in_general": "The crystal is relaxed with density functional theory in a plane-wave PAW code, using LDA, the local density approximation, with spin. DFT starts from a learned potential's guess (PET-MAD or PET-OMat) where that lies near the starting structure, and from the starting structure too where the guess goes far. A few collinear magnetic orders are tried wherever a moment survives, and the relaxation keeps the starting symmetry unless such an order lowers it. All this is at 0 K, for perfectly ordered crystals, without zero-point energy, spin–orbit coupling, a Hubbard U or long-range dispersion forces.", "caveats": ["Its PAW files were made for PBE, and in tests two programs' LDA formation energies typically differed by 0.01 eV per atom, and by 0.02 in oxides."]}, "values": {"volume_Å3_per_atom": 10.95, "density_g_per_cm3": 9.31, "formation_energy_eV_per_atom": -0.2, "band_gap_eV": 0.0, "magnetic_order": "ferromagnetic", "net_spin_moment_μB_per_formula_unit": 5.0, "largest_atomic_spin_moment_μB": 2.83}, "structure": {"cell": {"a": 5.595}, "sites": [["Co", "8c", 0.25, 0.25, 0.25], ["Mn", "4a", 0, 0, 0], ["Ge", "4b", 0.5, 0.5, 0.5]], "relaxed_in": "LDA", "starting_structure": "a calculated one from the Materials Project", "before_relaxation": {"space_group": "Fm-3m", "cell": {"a": 5.686}, "sites": [["Co", "8c", 0.25, 0.25, 0.25], ["Mn", "4a", 0, 0, 0], ["Ge", "4b", 0.5, 0.5, 0.5]]}}, "notes_on_the_results": {"notes": ["Relaxed Co₂MnGe: space group Fm-3m, 4 atoms in the primitive cell, 10.95 Å³ per atom, 9.31 g/cm³", "Neighbours: Co has 4 Ge at 2.42 Å, 4 Mn at 2.42 Å and 6 Co at 2.80 Å. Mn has 8 Co at 2.42 Å and 6 Ge at 2.80 Å. Ge has 8 Co at 2.42 Å and 6 Mn at 2.80 Å. The shortest Mn–Mn distance is 3.96 Å and Ge–Ge 3.96 Å.", "Formation energy: −0.200 eV per atom, from ferromagnetic hcp Co (space group P6_3/mmc), α-Mn (space group I-43m) and Ge (space group Fd-3m).", "Magnetism: ferromagnetic, with a net moment of 5.00 μB per formula unit (μ₀M = 1.331 T). The moments within atomic spheres, whose radii are about 0.4 of each atom's shortest bond and so grow with it, are Co 1.04, Mn 2.83 μB.", "This is the lowest state found from nine collinear starts. On the structure relaxed from parallel spins, rougher runs with fewer k-points give the states these energies in meV per Co or Mn atom, by the share of pairs that are opposed: parallel, 0; 1/4 of Co–Mn at 2.42 Å, 1/3 of Co–Co at 2.80 Å and half of Mn–Mn at 3.96 Å (0.7 μB on Co), +92; 1/4 of Co–Mn at 2.42 Å, half of Co–Co at 2.80 Å and half of Mn–Mn at 3.96 Å (0.5 μB on Co), +106. With each relaxed and with the full k-points, the best other state of this shape lies 104 meV per Co or Mn atom higher. One opposed order ends in a cell of another shape, which differs from this one by a strain of up to 16%, and lies 28 meV per Co or Mn atom above this state. That isn't a coupling of the spins, and isn't counted as one. An order that turns over less often, as with two layers up and two down, or unevenly, as with one spin in four, lies closer to parallel spins, at +92 meV per Co or Mn atom in the rougher runs, but isn't counted as the best other state. The list leaves out further states, from +112 up.", "Band gap (LDA): none, so it is a metal. Its electrons could fill whole bands, but these overlap the next by at least 1.40 eV. The density of states at the Fermi level, averaged over about 0.1 eV, is 0.30 per eV per atom. Its spin polarisation is 98%, in favour of the majority spin. It is a half-metal: the minority spin has a gap of 0.36 eV, with the Fermi level 0.20 eV above the gap's lower edge."]}, "run_times": {"this_calculation": ["LDA single point, 9 runs: from 3 s (4 atoms, 9×9×9 k-mesh, light settings) to 22 s (8 atoms, 512 k-points, spin-polarised, light settings) on 4 vCPUs, summing to 86 s.", "LDA relaxation, 4 runs (spin-polarised): from 4 s (4 atoms, 1,024 k-points, 5 steps) to 89 s (8 atoms, 490 k-points, 9 steps) on 4 vCPUs, summing to 2.4 min.", "LDA relaxation, 2 runs (8 atoms, spin-polarised): 5 s (500 k-points, 5 steps) and 8 s (980 k-points, 6 steps) on 16 vCPUs (AMD EPYC).", "LDA single point, 3 runs (spin-polarised, light settings): from 3 s (4 atoms, 9×9×9 k-mesh) to 11 s (8 atoms, 512 k-points) on 4 vCPUs (AMD EPYC), summing to 23 s.", "LDA single point (16 atoms, 256 k-points, spin-polarised, light settings): 14 s on 16 vCPUs (AMD EPYC).", "LDA single point with band energies, 2 runs (4 atoms, 17×17×17 k-mesh, spin-polarised): 17 s (bands at 11 k-points) and 28 s (bands at 177 k-points) on 4 vCPUs (Intel Xeon).", "Together these used 27 vCPU-minutes."]}}